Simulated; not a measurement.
{"formula": "SrMg5Sn2", "space_group": "Immm", "property": "plasma frequency and Fermi velocity", "method": {"name": "r²SCAN", "program": "The DFT code and BoltzTraP2 26.3.1", "known_error": "In our tests on 28 metals, its plasma frequencies missed the measured ones by 13% in the median and were mostly too high, most of all in the magnets Fe and FeSn, at 1.7 and 2.6 times the measured."}, "notes": ["BoltzTraP2 interpolated the bands from 450 irreducible k-points. The sums over the Fermi surface are at 300 K, without spin–orbit coupling. The plasma frequency is Drude's, unscreened. All electrons are taken to have one mean free path λ, which isn't calculated. Correlations that make electrons heavier are left out."], "values": {"plasma_frequency_eV": 2.54, "rms_fermi_velocity_1e5_m_per_s": 4.71, "resistivity_times_mean_free_path_1e-16_ohm_m2": 38.9, "lowest_plasma_frequency_eV": 2.17, "highest_plasma_frequency_eV": 2.74, "resistivity_times_mean_free_path_along_best_axis_1e-16_ohm_m2": 34.4, "resistivity_times_mean_free_path_along_worst_axis_1e-16_ohm_m2": 52.0}, "structure": {"cell": {"a": 4.53, "b": 8.484, "c": 11.035}, "sites": [["Sr", "2a", 0, 0, 0], ["Mg", "2d", 0.5, 0, 0.5], ["Mg", "8l", 0, 0.181, 0.3557], ["Sn", "4j", 0.5, 0, 0.2384]], "relaxed_in": "r²SCAN", "starting_structure": "a calculated one from the Alexandria database"}, "ground_state": {"method": "r²SCAN", "program": "dft", "energy_above_hull_meV_per_atom": 47, "magnetic_order": "none"}, "notes_on_the_results": {"notes": ["The plasma frequency is 2.74 eV along c, 2.67 along b and 2.17 along a, with a root mean square of 2.54. On their own k-mesh, these sums have 0.29 states per eV and atom at the Fermi level.", "The resistivity times λ is 34.4 × 10⁻¹⁶ Ω m² along b, 34.7 along c and 52.0 along a, with a harmonic mean of 38.9."]}, "run_times": {"this_property": ["r²SCAN single point with band energies (8 atoms, 288 k-points, bands at 71 k-points): 21 s on 4 vCPUs (AMD EPYC).", "r²SCAN single point with band energies, 4 runs (8 atoms, 288 k-points): from 12 s (bands at 188 k-points) to 15 s (bands at 320 k-points) on 16 vCPUs (AMD EPYC), summing to 53 s.", "BoltzTraP2, band interpolation and Boltzmann transport, 3 runs (8 atoms, 5 bands): from 3 s (71 irreducible k-points) to 5 s (450 irreducible k-points) on 4 vCPUs (AMD EPYC), summing to 12 s.", "Together these used 16 vCPU-minutes."]}}